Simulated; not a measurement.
{"formula": "Nb3Mo2Rh", "space_group": "P4/mmm", "property": "Bader charges", "method": {"name": "r²SCAN, with Bader's analysis of the density", "program": "our DFT code", "known_error": "In our tests on over 100 crystals, our DFT code's and VASP's mean charges of an element differed by 0.01 e in the median, and by about 0.3 e at most, in perchlorates, where our DFT code's match a calculation with all the electrons."}, "notes": ["Sites are numbered by element in the order of the structure's list, and are given only where an element's atoms differ by 0.05 e or more.", "A Bader charge is not an oxidation state: in a salt it's usually smaller, and in an alloy it also counts how the atoms share the space.", "Our own script averages the atoms' charges, and gives any maximum of the density on a bond between two like atoms of a non-metal or metalloid to those atoms.", "Electrons between the atoms, as in an electride, count as an atom's unless the density has a maximum there."], "caution": "The crystal's structure or ground state is in some doubt; see the notes after the results.", "structure": {"cell": {"a": 3.221, "c": 9.529}, "sites": [["Nb", "1a", 0, 0, 0], ["Nb", "2g", 0, 0, 0.3303], ["Mo", "2h", 0.5, 0.5, 0.1713], ["Rh", "1d", 0.5, 0.5, 0.5]], "relaxed_in": "r²SCAN", "starting_structure": "a calculated one from the Alexandria database"}, "values": {"mean_charges_e": {"Nb": 0.79, "Mo": -0.58, "Rh": -1.21}, "charges_of_unlike_sites_e": {"Nb1": 0.64, "Nb2": 0.87}, "mean_basin_volumes_Å3": {"Nb": 14.6, "Mo": 17.9, "Rh": 19.3}}, "ground_state": {"method": "r²SCAN", "program": "our DFT code", "energy_above_hull_meV_per_atom": 23, "magnetic_order": "none"}, "notes_on_the_results": {"notes": ["The remaining notes are on the crystal's structure and ground state.", "Another structure of this formula, one built by analogy with a form of Nb₃Mo₂Ru, in space group Cmmm, lies 12 meV per atom below the crystal."]}, "run_times": {"this_property": ["Our DFT code, r²SCAN single point with Bader charges (6 atoms, 864 k-points): 17 s on 4 vCPUs (AMD EPYC)."]}}